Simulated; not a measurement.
{"formula": "WTe2", "space_group": "P6_3/mmc", "property": "point defect", "of": {"defect": "F on Te's site"}, "method": {"name": "HSE06 supercell at one k-point, with the atoms held where r²SCAN+rVV10 left them after a search in PBEsol, and corrected for its size", "program": "VASP 6.6.1, with our DFT code for the band gap and the permittivities, our DFT code for the step to the valence-band top, and pydefect 0.10.1 for the correction", "known_error": "Twenty donors' levels were 0.13 eV from measured ones on average, but the eight deeper than 0.1 eV were 0.3 off and the worst 1.2. Any check of this hybrid's levels against measurement, here or in the notes, used r²SCAN's step from the supercell's highest filled level to the valence-band top. None was repeated with the hybrid's own step, which is used here. That step is calculated in our DFT code, and is taken to be the same in VASP."}, "notes": ["Charges from +1 to −3 were calculated, in a supercell of 54 atoms whose images lie 10.6 Å apart. There, at one mean-value k-point, away from Γ, VASP relaxed 18 defect structures with PBEsol, and then, with r²SCAN+rVV10, the best at each charge that the defect held. A relaxation stops, often at its first step in the second functional, once it is predicted to gain under 4 meV more in the first or 8 meV in the second, and that gain is counted. One that runs out of steps may have up to 50 meV left. The size correction (after Kumagai and Oba) uses a static permittivity of 8.3 to 18.5 by axis.", "Only the nearest neighbours are listed, so longer bonds may be left out.", "The remaining notes are on the crystal's structure and ground state.", "A real form can lie above another if it is made at high pressure or temperature. DFT can also misrank two forms, as r²SCAN puts rutile above anatase, and hcp Co above bcc.", "Without spin–orbit coupling, a narrow gap in r²SCAN+rVV10 of a compound of Sb, Te, Hg or Tl can be too wide as well as too narrow.", "With spin–orbit coupling a gap in r²SCAN+rVV10 is usually too narrow, so it needn't be nearer the real one than the gap without."], "caution": "Some of these results are doubtful; see the notes after them.", "values": {"host_band_gap_eV": 1.24, "stable_charges": [1, 0, -1], "transition_levels": [{"charges": "+1/0", "above_valence_band_eV": 0.5, "below_conduction_band_eV": 0.74}, {"charges": "0/-1", "above_valence_band_eV": 1.21, "below_conduction_band_eV": 0.03}]}, "structure": {"cell": {"a": 3.539, "c": 14.212}, "sites": [["W", "2c", "1/3", "2/3", 0.25], ["Te", "4f", "1/3", "2/3", 0.6234]], "relaxed_in": "r²SCAN+rVV10", "starting_structure": "a calculated one from the Materials Project"}, "ground_state": {"method": "r²SCAN+rVV10", "program": "our DFT code", "energy_above_hull_meV_per_atom": 30, "magnetic_order": "none"}, "notes_on_the_results": {"notes": ["VASP then ran HSE06 on five of the defect's structures and on the perfect cell, with the atoms held. Those are the states that were stable in r²SCAN or might become so, and the hybrid hasn't tested any other charge. The valence-band top is the perfect cell's highest level, moved by HSE06's own step from its k-point to the true top, and the gap of 1.2 eV is HSE06's by our DFT code. These values leave out spin–orbit coupling, which narrows the ground state's gap by 0.19 eV. The step from the perfect cell's highest filled level to the valence-band top is 0.22 eV, by two HSE06 runs in our DFT code on r²SCAN+rVV10's structures: the perfect supercell at its one k-point, and the crystal's own cell on a k-mesh. Having only one k-point shifts that level, usually downwards through the exact exchange, and counting the step from it cancels that error.", "As the Fermi level rises through the gap, the defect's charge goes from +1 to 0, then −1. (+1/0) lies 0.50 eV above the valence-band top and 0.74 eV below the conduction-band bottom. (0/−1) lies 1.21 eV above the valence-band top and 0.03 eV below the conduction-band bottom.", "Counting from the valence-band top, the study from r²SCAN+rVV10's energies, in the same gap, has (+1/0) at 0.71 eV; (0/−1) unsettled at 1.03 eV. That study's energy at a charge of 0 isn't plain r²SCAN's, whose self-interaction tends to spread a carrier. The trapped electron's energy is taken from its orbital, as calculated in the same structure without that carrier.", "At a charge of +1, it has 3 W at 2.26 Å, where Te had 3 W at 2.72 Å, and lies 0.7 Å off the site. At a charge of 0, with one unpaired electron and 78% of the atoms' spin on one W, it has 3 W at 2.17 to 2.91 Å, where Te had 3 W at 2.72 Å, and lies 0.7 Å off the site. At a charge of −1, it has 2 W at 2.20 Å, where Te had 3 W at 2.72 Å (of which 1 W is now 3.04 Å away), and lies 0.5 Å off the site.", "With self-interaction taken out, the study in r²SCAN traps an electron 0.53 eV from the conduction-band bottom, at a charge of 0. Methods can differ by half an eV or more on such a carrier, even on one structure.", "The level (0/−1) lies so near the conduction-band bottom that the charge −1 may not be stable.", "The remaining notes are on the crystal's structure and ground state.", "The crystal lies 30 meV per atom above another structure of this formula, one from the Materials Project in space group Pmn2_1."]}, "run_times": {"this_property": ["Our DFT code, r²SCAN single point, 2 runs (6 atoms): 4 s (98 k-points) and 4 s (363 k-points) on 4 vCPUs (AMD EPYC 9R45).", "Our DFT code, r²SCAN single point with band energies, 4 runs (6 atoms): from 4 s (98 k-points, bands at 24 k-points) to 9 s (128 k-points, bands at 4 k-points) on 4 vCPUs, summing to 25 s.", "Our DFT code, HSE06 single point with band energies (6 atoms, 128 k-points, bands at 2 k-points): 77 s on 16 vCPUs (Intel Xeon).", "Our DFT code, r²SCAN DFPT Γ-point phonons, permittivity and Born charges with their ground state (6 atoms, 243 k-points, further k-points of its own for the field's response): 71 s on 4 vCPUs (AMD EPYC 9R45).", "pydefect, finite-size charge corrections, 25 runs: 2 to 4 s each on 4 vCPUs (Intel Xeon), summing to 65 s.", "Our DFT code, HSE06 single point of the perfect supercell for the step to the valence-band top (54 atoms, 1 k-point): 42 s on 16 vCPUs (Intel Xeon).", "Our DFT code, HSE06 single point with band edges for the step to the valence-band top (6 atoms, 128 k-points): 6 s on 16 vCPUs (Intel Xeon).", "Its runs, timed or not, include those on the perfect crystal, and the semilocal search for the defect's structures."]}}